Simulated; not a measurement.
{"material": "amorphous SiO₂/largely crystalline HfO₂ with an oxide layer of 75% P and 25% Sr", "family": "dipole layers between amorphous silica and largely crystalline hafnia", "design": {"dopant": "Sr", "codopant": "P", "share": 75}, "added_cations_1e14_per_cm2": {"P": 5.44, "Sr": 1.81}, "method": "Learned potentials made this structure. NEP89 quenched the two films, and PET-MAD relaxed them, and then, with every mass set to 25 u, melted the middle of the stack at 5000 K, held it at 3200 K for 4.5 ps, cooled it to 1400 K in 9 ps and then to 100 K, and relaxed it. r²SCAN at 500 eV (PAW, Γ point, dipole correction) then relaxed it for up to 12 steps, towards 0.12 eV/Å. Atoms tagged 0 stayed where the potentials put them, and those tagged 2 moved as one body. The undoped stacks' and crystalline oxides' values were calculated beforehand in the DFT code, with the same PAW files. A threshold shift is the vacuum step of a blank, which is the same stack with a layer of HfO₂, less this stack's. In trials with P alone, no chain of bonds joined the silica to the hafnia in 3 of 16 cells. The shift of such a cell is that of two separate faces with the oxide between them, and not of a bonded gate stack.", "check_against_measurements": "This method missed its check: for six elements, differences between mean shifts were 0.32 V off, where 0.25 was allowed and predicting no change gives 0.44. That supports a large change's direction, and not its size. The other quantities are unchecked. No measured shift was compared for P. Measured with Sr alone, in other stacks: the most negative of five caps of unknown dose (Kirsch et al., Applied Physics Letters, 2008), whose shifts were 0.25 to 0.6 V in size (Sivasubramani et al., VLSI Symposium 2007).", "limits": "There is no silicon channel, gate metal or fixed charge, and the layer was put at the interface by hand. The potentials have no explicit long-range electrostatics. PET-MAD's energies favour large dipoles more than r²SCAN's do, so it probably exaggerates differences between layers. The slab's free faces can set its gap. The melt's height is fixed by an assumed volume for each oxide, which the added thickness mostly repeats.", "note": "This is one small glass. Its step scatters from glass to glass by 0.6 to 1.2 V, depending on the layer, so only the mean of many is a prediction. A state's shares are as the DFT code divides it among the atoms, and another division would give other shares.", "zero_of_the_shifts": "The blank only adds HfO₂ to HfO₂, which should shift nothing, yet its vacuum step lies 0.26 ± 0.05 V from that of the stack with no layer, for an unknown cause. So the zero of these shifts is unsure by about that much, and those from the blank were mostly more negative than the measured ones.", "threshold_shift_of_all_cells_V": {"mean": -0.526, "standard_error": 0.096, "cells": 126, "mean_from_the_stack_with_no_layer": -0.262}, "r2SCAN": {"vacuum_step_hafnia_less_silica_eV": -2.151, "slab_gap_eV": 3.411, "highest_filled_state_shares": {"O": 0.94, "Si": 0.05, "Hf": 0.0, "P": 0.0, "Sr": 0.01}, "lowest_empty_state_shares": {"O": 0.39, "Si": 0.0, "Hf": 0.6, "P": 0.01, "Sr": 0.0}, "threshold_shift_V": 0.65, "largest_force_left_eV_per_angstrom": 0.067, "dopants": {"P": {"effective_coordination_number": 3.91, "oxygen_bond_angstrom": 1.539, "share_of_its_oxygens_on_Si": 0.12, "share_of_its_oxygens_on_Hf": 0.71}, "Sr": {"effective_coordination_number": 4.5, "oxygen_bond_angstrom": 2.495, "share_of_its_oxygens_on_Si": 0.18, "share_of_its_oxygens_on_Hf": 0.45}}, "Si_O_Si_bridges": 46, "oxygens_on_one_Si": 4, "O_O_bonds": 0}, "structure_from_the_learned_potentials": {"cell_angstrom": [10.5, 10.5, 30.0], "elements": "O Si O O O O Si O O O Si O O O Si O O Si O Si O Si O O O Si O Si Si O Si Si O O O O Si O O O O O Si O O O O O Si Si Si Si O O O O O O O O Si O O Si Si Si O O Si O Si O O Hf O Hf Hf Hf Hf O Hf O Hf Hf O O Hf O Hf O Hf O Hf O O Hf O O O Hf O Hf O O O O O O O O O O Hf O O O O O O O O O O O Hf Hf Hf O Hf O O Hf O O O O Hf O Hf O Hf O O O O P P P P O O O Sr O O O O O O O O P O O O P O O Sr", "tags": "0101000010011010010001010111010000100011110111101101010110111110100100111122112212211212121122221111122122211221212221111222122111121211122221211111111111111111111111111", "positions_angstrom": [[2.121, 7.28, 5.21], [6.368, 9.224, 9.845], [10.264, 1.556, 7.944], [4.526, 2.632, 13.201], [2.691, 8.242, 7.699], [8.355, 8.876, 6.764], [4.831, 10.38, 6.093], [0.05, 10.174, 5.984], [6.65, 0.349, 9.924], [6.27, 8.581, 8.332], [0.687, 0.964, 6.721], [2.236, 9.282, 11.12], [1.384, 2.46, 9.914], [10.127, 7.461, 5.581], [1.257, 8.011, 11.258], [0.096, 8.623, 7.996], [5.405, 4.219, 6.359], [5.039, 5.439, 10.154], [1.073, 3.748, 7.549], [0.381, 2.865, 8.704], [3.674, 9.359, 5.515], [9.035, 3.646, 10.849], [3.021, 3.514, 5.686], [9.033, 0.226, 11.02], [0.8, 4.905, 5.226], [4.957, 4.022, 12.514], [6.431, 4.488, 12.951], [3.38, 1.506, 13.213], [0.868, 6.426, 5.793], [4.91, 3.949, 10.863], [1.425, 3.586, 5.974], [3.498, 0.993, 8.316], [4.831, 1.484, 5.619], [4.603, 10.494, 7.686], [7.614, 8.601, 10.736], [6.742, 6.724, 6.602], [9.913, 8.779, 6.534], [4.023, 2.496, 7.918], [3.465, 0.701, 9.889], [1.788, 4.478, 11.52], [7.04, 0.896, 12.561], [8.532, 5.049, 11.406], [6.857, 8.356, 6.846], [3.611, 6.135, 10.507], [1.888, 6.967, 12.325], [9.707, 3.768, 9.373], [6.239, 6.182, 10.924], [1.055, 6.288, 7.412], [2.776, 5.702, 11.843], [7.237, 5.72, 12.155], [1.317, 7.613, 8.302], [8.85, 9.213, 11.631], [0.813, 2.128, 5.571], [10.237, 8.416, 11.596], [2.126, 0.716, 7.463], [3.929, 0.197, 12.451], [2.028, 2.018, 12.489], [6.137, 9.443, 5.85], [7.795, 2.61, 10.706], [1.258, 7.241, 9.84], [3.665, 10.024, 10.992], [10.167, 3.003, 11.838], [3.858, 5.176, 12.946], [5.452, 5.758, 6.973], [7.626, 1.056, 11.019], [3.242, 7.932, 6.181], [4.287, 6.706, 6.366], [4.904, 9.056, 10.567], [4.372, 2.923, 6.375], [5.309, 5.519, 8.579], [1.241, 2.974, 11.46], [7.581, 6.874, 13.14], [9.751, 1.006, 18.28], [5.848, 5.926, 20.594], [2.53, 3.413, 22.769], [4.28, 4.827, 23.255], [4.154, 4.355, 17.816], [0.867, 5.565, 19.283], [4.28, 10.074, 23.269], [6.034, 5.939, 22.975], [5.908, 8.896, 20.584], [9.529, 3.41, 22.773], [0.78, 4.825, 23.255], [2.633, 8.513, 20.701], [8.251, 8.875, 17.82], [2.53, 0.687, 22.973], [9.392, 7.928, 20.771], [4.279, 8.701, 24.74], [0.976, 0.32, 19.176], [7.776, 3.452, 24.728], [4.787, 1.057, 18.641], [5.264, 5.859, 16.9], [9.531, 2.159, 24.357], [2.529, 8.661, 22.785], [4.276, 3.455, 24.726], [0.781, 10.073, 23.269], [10.199, 3.882, 18.829], [5.832, 4.457, 19.204], [4.819, 2.153, 20.5], [2.106, 7.995, 16.904], [2.165, 9.101, 18.744], [7.782, 4.825, 23.259], [0.78, 6.259, 24.786], [4.419, 7.384, 20.934], [4.28, 1.016, 24.786], [6.027, 3.415, 22.771], [6.028, 8.662, 22.786], [0.96, 7.121, 20.617], [7.465, 4.794, 21.172], [0.781, 1.015, 24.787], [0.783, 3.454, 24.726], [8.68, 6.822, 16.479], [2.53, 7.406, 24.364], [2.555, 4.275, 19.252], [7.786, 6.259, 24.789], [9.53, 0.682, 22.978], [6.032, 0.688, 22.975], [7.429, 7.399, 20.787], [8.791, 2.612, 20.489], [6.007, 9.946, 18.886], [4.806, 2.64, 17.47], [9.531, 5.937, 22.971], [9.528, 8.659, 22.784], [4.28, 6.26, 24.784], [6.662, 3.053, 20.48], [7.779, 10.073, 23.271], [6.03, 2.163, 24.356], [9.792, 9.527, 19.799], [2.979, 2.926, 20.706], [7.605, 10.044, 21.026], [2.819, 1.339, 19.35], [2.531, 2.164, 24.355], [4.208, 9.896, 21.092], [2.529, 5.939, 22.97], [1.291, 9.993, 21.09], [2.8, 4.377, 16.325], [8.126, 0.073, 19.033], [7.78, 1.014, 24.79], [9.532, 7.405, 24.364], [0.78, 8.7, 24.74], [6.032, 7.408, 24.366], [4.298, 4.636, 21.228], [7.775, 8.699, 24.742], [3.374, 6.663, 18.287], [3.934, 0.297, 16.93], [2.688, 0.423, 16.085], [4.773, 7.091, 17.692], [1.593, 5.262, 15.955], [10.15, 3.212, 20.24], [4.425, 8.221, 16.759], [8.624, 1.167, 14.56], [0.526, 4.454, 15.313], [6.84, 7.716, 15.113], [2.254, 9.512, 15.626], [0.765, 2.149, 20.439], [0.109, 8.374, 17.1], [6.899, 1.748, 18.962], [1.533, 1.046, 16.876], [6.626, 10.105, 14.72], [8.506, 9.491, 13.222], [1.074, 5.898, 17.343], [9.253, 7.73, 17.504], [2.095, 6.595, 15.356], [0.32, 4.463, 21.01], [9.57, 6.916, 18.873], [7.684, 0.219, 13.859], [5.78, 7.317, 18.836], [2.959, 1.241, 14.783], [10.028, 2.322, 16.125]]}, "structure_after_r2SCAN": {"cell_angstrom": [10.5, 10.5, 30.0], "elements": "O Si O O O O Si O O O Si O O O Si O O Si O Si O Si O O O Si O Si Si O Si Si O O O O Si O O O O O Si O O O O O Si Si Si Si O O O O O O O O Si O O Si Si Si O O Si O Si O O Hf O Hf Hf Hf Hf O Hf O Hf Hf O O Hf O Hf O Hf O Hf O O Hf O O O Hf O Hf O O O O O O O O O O Hf O O O O O O O O O O O Hf Hf Hf O Hf O O Hf O O O O Hf O Hf O Hf O O O O P P P P O O O Sr O O O O O O O O P O O O P O O Sr", "tags": "0101000010011010010001010111010000100011110111101101010110111110100100111122112212211212121122221111122122211221212221111222122111121211122221211111111111111111111111111", "positions_angstrom": [[2.121, 7.28, 5.21], [6.363, 9.212, 9.831], [10.264, 1.556, 7.944], [4.579, 2.636, 13.184], [2.691, 8.242, 7.699], [8.355, 8.876, 6.764], [4.831, 10.38, 6.093], [0.05, 10.174, 5.984], [6.637, 0.337, 9.901], [6.27, 8.581, 8.332], [0.687, 0.964, 6.721], [2.238, 9.283, 11.125], [1.402, 2.464, 9.896], [10.127, 7.461, 5.581], [1.254, 8.016, 11.26], [0.096, 8.623, 7.996], [5.405, 4.219, 6.359], [5.043, 5.44, 10.145], [1.073, 3.748, 7.549], [0.381, 2.865, 8.704], [3.674, 9.359, 5.515], [9.044, 3.62, 10.835], [3.021, 3.514, 5.686], [9.016, 0.204, 11.028], [0.8, 4.905, 5.226], [4.986, 4.037, 12.498], [6.449, 4.532, 12.944], [3.444, 1.505, 13.127], [0.868, 6.426, 5.793], [4.935, 3.949, 10.853], [1.425, 3.586, 5.974], [3.498, 0.993, 8.316], [4.831, 1.484, 5.619], [4.603, 10.494, 7.686], [7.614, 8.589, 10.707], [6.742, 6.724, 6.602], [9.913, 8.779, 6.534], [4.023, 2.496, 7.918], [3.466, 0.692, 9.884], [1.768, 4.492, 11.499], [7.004, 0.898, 12.52], [8.545, 5.022, 11.38], [6.857, 8.356, 6.846], [3.616, 6.132, 10.497], [1.898, 6.971, 12.313], [9.708, 3.764, 9.363], [6.248, 6.182, 10.905], [1.055, 6.288, 7.412], [2.773, 5.7, 11.824], [7.27, 5.728, 12.112], [1.317, 7.613, 8.302], [8.831, 9.183, 11.628], [0.813, 2.128, 5.571], [10.239, 8.419, 11.632], [2.126, 0.716, 7.463], [3.997, 0.184, 12.402], [2.086, 2.022, 12.432], [6.137, 9.443, 5.85], [7.8, 2.591, 10.678], [1.246, 7.251, 9.843], [3.673, 10.002, 10.962], [10.179, 2.966, 11.813], [3.856, 5.158, 12.918], [5.452, 5.758, 6.973], [7.618, 1.041, 10.985], [3.242, 7.932, 6.181], [4.287, 6.706, 6.366], [4.9, 9.023, 10.545], [4.372, 2.923, 6.375], [5.309, 5.519, 8.579], [1.254, 2.978, 11.437], [7.678, 6.915, 13.026], [9.848, 0.736, 17.956], [5.991, 5.633, 20.133], [2.667, 3.128, 22.335], [4.418, 4.542, 22.821], [4.302, 4.013, 17.357], [1.05, 5.241, 18.836], [4.417, 9.789, 22.834], [6.172, 5.654, 22.54], [6.055, 8.604, 20.17], [9.666, 3.124, 22.339], [0.917, 4.539, 22.821], [2.771, 8.197, 20.279], [8.424, 8.559, 17.365], [2.667, 0.402, 22.538], [9.576, 7.566, 20.355], [4.416, 8.415, 24.306], [1.087, 0.021, 18.783], [7.913, 3.167, 24.293], [4.917, 0.722, 18.299], [5.4, 5.517, 16.452], [9.668, 1.873, 23.922], [2.666, 8.376, 22.351], [4.414, 3.17, 24.291], [0.918, 9.788, 22.834], [10.36, 3.557, 18.402], [5.951, 4.138, 18.775], [4.945, 1.853, 20.125], [2.272, 7.738, 16.467], [2.278, 8.772, 18.343], [7.919, 4.54, 22.824], [0.917, 5.974, 24.351], [4.558, 7.092, 20.492], [4.418, 0.731, 24.351], [6.164, 3.13, 22.337], [6.165, 8.377, 22.351], [1.135, 6.779, 20.204], [7.594, 4.507, 20.736], [0.918, 0.73, 24.352], [0.92, 3.168, 24.291], [8.818, 6.482, 16.076], [2.668, 7.121, 23.93], [2.713, 3.942, 18.799], [7.923, 5.974, 24.354], [9.667, 0.397, 22.543], [6.169, 0.402, 22.54], [7.597, 7.121, 20.35], [8.91, 2.354, 20.071], [6.152, 9.601, 18.444], [4.9, 2.273, 17.087], [9.669, 5.652, 22.536], [9.665, 8.373, 22.349], [4.417, 5.975, 24.35], [6.781, 2.754, 20.061], [7.916, 9.787, 22.836], [6.168, 1.878, 23.921], [9.884, 9.181, 19.401], [3.111, 2.628, 20.289], [7.696, 9.808, 20.614], [2.94, 1.02, 19.006], [2.668, 1.878, 23.92], [4.349, 9.61, 20.641], [2.666, 5.654, 22.535], [1.4, 9.665, 20.682], [2.94, 4.058, 15.874], [8.245, -0.252, 18.622], [7.918, 0.728, 24.356], [9.669, 7.12, 23.93], [0.918, 8.415, 24.306], [6.169, 7.123, 23.932], [4.44, 4.352, 20.794], [7.913, 8.414, 24.307], [3.512, 6.34, 17.843], [3.987, -0.082, 16.661], [2.759, 0.156, 15.821], [4.912, 6.743, 17.243], [1.76, 4.975, 15.503], [10.28, 2.918, 19.83], [4.597, 7.893, 16.32], [8.718, 1.227, 14.382], [0.71, 4.22, 14.782], [7.004, 7.827, 14.977], [2.357, 9.292, 15.217], [0.882, 1.856, 20.06], [0.27, 8.035, 16.666], [7.005, 1.428, 18.582], [1.588, 0.687, 16.656], [6.68, 10.256, 14.769], [8.439, 9.482, 13.215], [1.198, 5.53, 16.898], [9.42, 7.391, 17.077], [2.292, 6.326, 14.982], [0.451, 4.184, 20.572], [9.743, 6.593, 18.451], [7.698, 0.285, 13.81], [5.922, 6.971, 18.381], [3.015, 1.156, 14.674], [10.143, 2.261, 15.93]]}, "run_times": ["melt and quench of 2 cells with the learned potential PET-MAD, 64 runs (169 atoms): 3,320 to 8,867 s each on 4 vCPUs (AMD EPYC).", "r²SCAN relaxation, 127 runs (169 atoms): 142 to 1,340 s each on 16 vCPUs (AMD EPYC, Intel Xeon).", "HSE06 single point, 4 runs (169 atoms): 420 to 1,516 s each on 16 vCPUs (AMD EPYC, Intel Xeon)."]}